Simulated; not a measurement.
{"material": "amorphous SiO₂/largely crystalline HfO₂ with an oxide layer of 75% Pr and 25% P", "family": "dipole layers between amorphous silica and largely crystalline hafnia", "design": {"dopant": "Pr", "codopant": "P", "share": 25}, "added_cations_1e14_per_cm2": {"P": 1.81, "Pr": 5.44}, "method": "Learned potentials made this structure. NEP89 quenched the two films, and PET-MAD relaxed them, and then, with every mass set to 25 u, melted the middle of the stack at 5000 K, held it at 3200 K for 4.5 ps, cooled it to 1400 K in 9 ps and then to 100 K, and relaxed it. r²SCAN in our DFT code at 500 eV (PAW, Γ point, dipole correction) then relaxed it for up to 12 steps, towards 0.12 eV/Å. Atoms tagged 0 stayed where the potentials put them, and those tagged 2 moved as one body. The undoped stacks' and crystalline oxides' values were calculated beforehand in our DFT code, with the same PAW files. A threshold shift is the vacuum step of a blank, which is the same stack with a layer of HfO₂, less this stack's. The learned potential is poor for open 4f shells, so it melted La in place of Pr, and only the DFT relaxation tells the two apart. There Pr is trivalent, with its 4f electrons held in the core, so their levels are left out of the gap. In trials with P alone, no chain of bonds joined the silica to the hafnia in 3 of 16 cells. The shift of such a cell is that of two separate faces with the oxide between them, and not of a bonded gate stack.", "check_against_measurements": "This method missed its check: for six elements, differences between mean shifts were 0.32 V off, where 0.25 was allowed and predicting no change gives 0.44. That supports a large change's direction, and not its size. The other quantities are unchecked. No measured shift was compared for P. No measured shift was compared for Pr.", "limits": "There is no silicon channel, gate metal or fixed charge, and the layer was put at the interface by hand. The potentials have no explicit long-range electrostatics. PET-MAD's energies favour large dipoles more than r²SCAN's do, so it probably exaggerates differences between layers. The slab's free faces can set its gap. The melt's height is fixed by an assumed volume for each oxide, which the added thickness mostly repeats.", "note": "This is one small glass. Its step scatters from glass to glass by 0.6 to 1.2 V, depending on the layer, so only the mean of many is a prediction. A state's shares are as our DFT code divides it among the atoms, and another division would give other shares.", "caution": "Some of these results are doubtful; see the notes after them.", "zero_of_the_shifts": "The blank only adds HfO₂ to HfO₂, which should shift nothing, yet its vacuum step lies 0.26 ± 0.05 V from that of the stack with no layer, for an unknown cause. So the zero of these shifts is unsure by about that much, and those from the blank were mostly more negative than the measured ones.", "threshold_shift_of_all_cells_V": {"mean": -0.484, "standard_error": 0.085, "cells": 127, "mean_from_the_stack_with_no_layer": -0.223}, "r2SCAN": {"vacuum_step_hafnia_less_silica_eV": -0.427, "slab_gap_eV": 4.232, "highest_filled_state_shares": {"Si": 0.01, "O": 0.94, "Hf": 0.02, "Pr": 0.03, "P": 0.0}, "lowest_empty_state_shares": {"Si": 0.37, "O": 0.62, "Hf": 0.0, "Pr": 0.01, "P": 0.0}, "threshold_shift_V": -1.547, "largest_force_left_eV_per_angstrom": 0.118, "dopants": {"P": {"effective_coordination_number": 3.94, "oxygen_bond_angstrom": 1.535, "share_of_its_oxygens_on_Si": 0.38, "share_of_its_oxygens_on_Hf": 0.12}, "Pr": {"effective_coordination_number": 5.4, "oxygen_bond_angstrom": 2.407, "share_of_its_oxygens_on_Si": 0.41, "share_of_its_oxygens_on_Hf": 0.44}}, "Si_O_Si_bridges": 43, "oxygens_on_one_Si": 10, "O_O_bonds": 0}, "structure_from_the_learned_potentials": {"cell_angstrom": [10.5, 10.5, 30.0], "elements": "Si Si O O O Si O Si Si O O Si O O Si O O O O O O Si O O Si Si Si Si O O O Si O O O O Si O Si O O O O O Si O O O Si O O Si O Si O O Si O O O Si O Si O O O O O Si O Si O O O O Hf O Hf O Hf O O Hf O Hf Hf O O Hf O O O Hf O Hf O Hf O O O Hf O Hf O Hf Hf O Hf O O O O O O O O O O O O Hf O O O O Hf Hf O O Hf O O O Hf Hf Hf O Hf O O Hf O O O Pr O O O O O O O O Pr O Pr Pr O P P O Pr Pr O O O", "tags": "0110110001000111101101101011110110011101111111001001001110100000110001002121111122221222211212122111112211122121112121212212121212222122211122111111111111111111111111", "positions_angstrom": [[5.265, 9.789, 6.366], [7.557, 5.757, 9.388], [2.401, 5.414, 16.341], [4.364, 3.748, 6.771], [8.543, 4.952, 10.514], [10.473, 6.263, 13.631], [2.082, 4.79, 7.422], [4.171, 7.804, 8.38], [0.012, 1.104, 7.093], [3.401, 9.312, 12.449], [4.382, 6.175, 8.099], [0.307, 8.926, 6.102], [2.952, 1.602, 7.576], [2.861, 2.605, 14.834], [9.42, 8.084, 11.567], [6.768, 0.63, 12.609], [5.934, 5.998, 12.495], [5.263, 8.869, 7.744], [10.356, 2.757, 10.976], [9.556, 9.597, 12.11], [6.665, 4.502, 8.892], [4.383, 9.209, 11.206], [1.892, 2.984, 9.23], [0.81, 10.486, 6.205], [10.107, 10.421, 13.378], [8.231, 9.89, 6.339], [10.48, 8.361, 15.648], [6.529, 7.199, 11.698], [4.371, 1.58, 12.843], [0.629, 1.004, 12.765], [0.596, 0.721, 8.591], [7.269, 1.031, 14.127], [9.706, 4.899, 13.514], [3.448, 6.298, 5.73], [4.139, 8.991, 5.44], [8.065, 7.449, 12.178], [5.549, 1.275, 11.757], [8.222, 2.618, 9.43], [2.056, 1.378, 8.909], [0.302, 9.44, 14.472], [9.398, 8.131, 9.946], [8.884, 0.608, 14.23], [6.64, 6.868, 10.097], [1.556, 6.243, 14.119], [9.426, 3.64, 9.975], [4.953, 0.192, 10.703], [1.498, 8.148, 5.311], [10.365, 4.466, 8.898], [1.189, 1.932, 11.559], [6.758, 9.815, 5.68], [2.825, 8.132, 7.521], [6.598, 2.995, 9.5], [8.307, 6.558, 8.191], [2.994, 7.885, 5.914], [3.986, 8.262, 9.927], [2.097, 0.973, 10.517], [3.456, 2.868, 13.284], [8.932, 0.849, 6.73], [0.061, 7.164, 12.265], [9.318, 9.075, 5.412], [3.603, 5.219, 6.991], [0.397, 2.699, 6.983], [4.455, 2.186, 7.378], [5.073, 0.924, 6.541], [6.173, 2.651, 11.061], [2.2, 2.982, 12.266], [5.297, 2.321, 8.777], [10.45, 8.149, 7.52], [1.056, 3.74, 8.092], [5.735, 8.579, 11.916], [9.045, 8.014, 8.35], [8.076, 9.159, 7.772], [2.118, 5.716, 24.63], [4.395, 4.104, 13.486], [9.114, 5.716, 24.626], [9.217, 8.59, 19.11], [7.585, 7.412, 18.616], [3.797, 5.904, 20.517], [0.34, 4.559, 19.088], [7.535, 0.596, 20.541], [9.107, 2.906, 24.686], [2.112, 0.465, 24.636], [0.365, 1.757, 24.264], [0.368, 0.504, 22.68], [9.082, 3.302, 19.452], [9.12, 9.595, 23.166], [9.118, 0.467, 24.637], [0.364, 3.23, 22.877], [3.866, 7.005, 24.262], [9.21, 1.823, 20.894], [5.591, 7.092, 20.354], [5.615, 8.155, 24.689], [7.368, 6.096, 20.574], [5.611, 0.465, 24.622], [2.085, 8.514, 19.372], [7.373, 0.498, 22.679], [2.116, 4.343, 23.158], [9.141, 4.636, 21.068], [2.076, 4.573, 20.99], [3.536, 7.172, 18.802], [5.68, 3.669, 18.971], [5.697, 10.213, 20.956], [9.111, 4.341, 23.16], [7.352, 5.752, 22.68], [0.349, 5.992, 20.557], [3.826, 0.538, 20.547], [2.652, 2.486, 17.32], [5.608, 4.345, 23.162], [2.118, 2.908, 24.686], [7.944, 10.295, 18.682], [2.116, 8.158, 24.688], [9.144, 9.765, 20.942], [2.068, 9.799, 21.034], [3.618, 9.889, 18.933], [7.37, 8.476, 22.877], [0.447, 9.892, 18.978], [5.611, 5.713, 24.64], [9.096, 7.161, 20.687], [3.854, 0.496, 22.674], [4.634, 1.948, 19.468], [5.616, 9.587, 23.159], [5.608, 2.906, 24.686], [2.105, 7.121, 20.87], [3.867, 8.472, 22.869], [7.174, 2.277, 19.499], [3.86, 1.756, 24.256], [1.987, 3.337, 19.199], [3.863, 3.22, 22.861], [5.61, 4.615, 20.976], [7.365, 7.005, 24.264], [0.368, 8.476, 22.867], [0.37, 5.753, 22.675], [7.358, 3.226, 22.867], [0.395, 0.704, 20.523], [0.368, 7.009, 24.258], [2.117, 9.594, 23.16], [3.87, 5.749, 22.678], [5.487, 7.502, 18.256], [7.564, 4.754, 19.084], [5.699, 5.67, 17.628], [7.361, 1.759, 24.258], [9.121, 8.155, 24.689], [2.135, 1.844, 20.548], [8.871, 3.192, 17.376], [9.499, 1.025, 16.982], [6.915, 5.302, 15.171], [6.411, 0.172, 15.186], [9.609, 8.892, 16.868], [3.436, 0.485, 15.967], [1.01, 1.25, 15.875], [3.72, 4.449, 19.059], [5.624, 2.925, 17.126], [0.219, 2.025, 18.882], [5.428, 0.592, 17.482], [0.4, 7.349, 18.942], [4.718, 4.592, 15.729], [7.441, 4.434, 13.11], [3.689, 7.119, 15.088], [2.448, 1.669, 16.038], [2.302, 6.605, 15.449], [5.348, 8.828, 16.832], [4.509, 9.275, 14.481], [8.229, 5.442, 16.813], [9.767, 7.066, 14.934], [7.176, 2.582, 14.392], [1.489, 7.804, 16.107]]}, "structure_after_r2SCAN": {"cell_angstrom": [10.5, 10.5, 30.0], "elements": "Si Si O O O Si O Si Si O O Si O O Si O O O O O O Si O O Si Si Si Si O O O Si O O O O Si O Si O O O O O Si O O O Si O O Si O Si O O Si O O O Si O Si O O O O O Si O Si O O O O Hf O Hf O Hf O O Hf O Hf Hf O O Hf O O O Hf O Hf O Hf O O O Hf O Hf O Hf Hf O Hf O O O O O O O O O O O O Hf O O O O Hf Hf O O Hf O O O Hf Hf Hf O Hf O O Hf O O O Pr O O O O O O O O Pr O Pr Pr O P P O Pr Pr O O O", "tags": "0110110001000111101101101011110110011101111111001001001110100000110001002121111122221222211212122111112211122121112121212212121212222122211122111111111111111111111111", "positions_angstrom": [[5.265, 9.789, 6.366], [7.541, 5.774, 9.379], [2.445, 5.331, 16.205], [4.364, 3.748, 6.771], [8.528, 4.972, 10.515], [10.426, 6.186, 13.569], [2.082, 4.79, 7.422], [4.171, 7.804, 8.38], [0.012, 1.104, 7.093], [3.328, 9.37, 12.405], [4.382, 6.175, 8.099], [0.307, 8.926, 6.102], [2.952, 1.602, 7.576], [2.993, 2.607, 14.721], [9.398, 8.087, 11.539], [6.878, 0.534, 12.481], [5.881, 5.926, 12.211], [5.263, 8.869, 7.744], [10.396, 2.8, 10.979], [9.642, 9.606, 12.02], [6.665, 4.502, 8.892], [4.316, 9.216, 11.189], [1.895, 2.985, 9.222], [0.81, 10.486, 6.205], [10.212, 10.405, 13.291], [8.231, 9.89, 6.339], [10.598, 8.335, 15.509], [6.489, 7.216, 11.605], [4.461, 1.521, 12.758], [0.691, 1.049, 12.736], [0.596, 0.721, 8.591], [7.37, 0.95, 14.004], [9.607, 4.852, 13.513], [3.448, 6.298, 5.73], [4.139, 8.991, 5.44], [7.994, 7.551, 12.14], [5.633, 1.199, 11.686], [8.25, 2.636, 9.414], [2.056, 1.378, 8.909], [0.432, 9.377, 14.316], [9.406, 8.129, 9.925], [8.985, 0.536, 14.177], [6.656, 6.972, 9.992], [1.527, 6.111, 13.999], [9.437, 3.663, 9.986], [4.998, 0.136, 10.632], [1.498, 8.148, 5.311], [10.365, 4.466, 8.898], [1.254, 1.978, 11.54], [6.758, 9.815, 5.68], [2.825, 8.132, 7.521], [6.62, 2.988, 9.477], [8.307, 6.558, 8.191], [2.994, 7.885, 5.914], [3.949, 8.253, 9.914], [2.131, 0.98, 10.501], [3.607, 2.846, 13.186], [8.932, 0.849, 6.73], [-0.016, 7.09, 12.211], [9.318, 9.075, 5.412], [3.603, 5.219, 6.991], [0.397, 2.699, 6.983], [4.455, 2.186, 7.378], [5.073, 0.924, 6.541], [6.224, 2.612, 11.03], [2.326, 3.005, 12.195], [5.297, 2.321, 8.777], [10.45, 8.149, 7.52], [1.056, 3.74, 8.092], [5.629, 8.538, 11.949], [9.045, 8.014, 8.35], [8.076, 9.159, 7.772], [2.399, 5.772, 24.407], [4.612, 4.028, 13.408], [9.394, 5.772, 24.404], [9.46, 8.616, 18.913], [7.84, 7.42, 18.381], [4.051, 5.916, 20.291], [0.598, 4.603, 18.873], [7.797, 0.647, 20.336], [9.388, 2.963, 24.463], [2.393, 0.522, 24.413], [0.646, 1.814, 24.041], [0.65, 0.56, 22.457], [9.348, 3.345, 19.234], [9.401, 9.651, 22.944], [9.399, 0.523, 24.415], [0.645, 3.286, 22.655], [4.147, 7.062, 24.039], [9.491, 1.863, 20.674], [5.845, 7.128, 20.156], [5.896, 8.212, 24.466], [7.633, 6.132, 20.354], [5.892, 0.522, 24.4], [2.345, 8.534, 19.163], [7.654, 0.555, 22.457], [2.397, 4.4, 22.936], [9.407, 4.684, 20.847], [2.337, 4.609, 20.766], [3.78, 7.164, 18.594], [5.954, 3.674, 18.778], [5.975, 10.231, 20.755], [9.392, 4.397, 22.937], [7.632, 5.808, 22.457], [0.605, 6.03, 20.339], [4.102, 0.554, 20.336], [2.918, 2.392, 17.167], [5.89, 4.402, 22.94], [2.399, 2.964, 24.464], [8.176, 10.35, 18.47], [2.397, 8.214, 24.465], [9.41, 9.814, 20.721], [2.337, 9.834, 20.808], [3.899, 9.903, 18.716], [7.651, 8.532, 22.654], [0.699, 9.932, 18.747], [5.892, 5.77, 24.418], [9.345, 7.208, 20.48], [4.134, 0.553, 22.452], [4.949, 1.933, 19.274], [5.897, 9.644, 22.936], [5.889, 2.962, 24.464], [2.372, 7.159, 20.661], [4.148, 8.529, 22.646], [7.452, 2.341, 19.344], [4.142, 1.813, 24.033], [2.229, 3.365, 18.985], [4.144, 3.276, 22.638], [5.871, 4.656, 20.748], [7.646, 7.062, 24.041], [0.65, 8.532, 22.644], [0.651, 5.81, 22.452], [7.639, 3.282, 22.645], [0.668, 0.74, 20.299], [0.649, 7.066, 24.035], [2.398, 9.65, 22.938], [4.151, 5.806, 22.455], [5.738, 7.499, 18.066], [7.837, 4.791, 18.865], [5.926, 5.658, 17.482], [7.642, 1.816, 24.035], [9.402, 8.212, 24.467], [2.417, 1.871, 20.306], [9.086, 3.216, 17.162], [9.732, 1.016, 16.844], [6.846, 5.355, 14.97], [6.515, 0.082, 15.047], [9.783, 8.935, 16.723], [3.649, 0.441, 15.748], [1.226, 1.15, 15.736], [3.974, 4.429, 18.832], [5.859, 2.932, 16.938], [0.471, 2.059, 18.659], [5.569, 0.588, 17.269], [0.653, 7.391, 18.748], [4.758, 4.562, 15.686], [7.331, 4.392, 13.007], [3.722, 6.989, 14.863], [2.647, 1.604, 15.879], [2.344, 6.498, 15.278], [5.474, 8.761, 16.621], [4.652, 9.145, 14.37], [8.33, 5.374, 16.566], [9.797, 7.042, 14.88], [7.262, 2.497, 14.232], [1.588, 7.73, 15.937]]}, "notes_on_the_results": {"known_limit": "Where our DFT code holds a lanthanide's 4f shell in the core, it uses pslibrary's PAW files with an added f projector. That projector was set by agreement with VASP, so a repeat in VASP isn't wholly independent. "}, "run_times": ["melt and quench of 2 cells with the learned potential PET-MAD, 64 runs (166 atoms): 2,110 to 5,185 s each on 4 vCPUs (AMD EPYC, Intel Xeon).", "r²SCAN relaxation in our DFT code, 127 runs (166 atoms): 153 to 1,042 s each on 16 vCPUs (AMD EPYC, Intel Xeon).", "HSE06 single point in our DFT code, 4 runs (166 atoms): 473 to 722 s each on 16 vCPUs (AMD EPYC)."]}